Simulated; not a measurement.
{"formula": "Tm2Au2Sn", "space_group": "P4_2/mnm", "property": "relaxed structure and formation energy", "method": {"name": "r²SCAN", "program": "our DFT code", "known_error": "On compounds of trivalent lanthanides with 4f in the core in our tests, it missed measured volumes by 1.5% and five formation enthalpies by 0.1 eV per atom on average. Its competing phases and elements may have used any of our builds. Put on one zero, their energies agreed within 0.13 meV per atom in nine of ten, but about one magnetic run in fifty ended in another state."}, "notes": ["A learned potential took the relaxation's first steps, and DFT finished it. No distortion of lower symmetry was looked for, except any that an order of spins or orbitals brings, so the crystal may be unstable against one.", "The values with spin–orbit coupling rest on a further run, with no atom moved. All the others leave it out. The coupling's change in the states at the Fermi level is from a coarse mesh of k-points, which in our tests left it up to 0.06 per eV per atom off.", "The hull is built from a list of measured and predicted phases of these elements, in the same method. Most of those were relaxed by a learned potential and then loosely by DFT, which in a few left the potential's cell as it was.", "The states at the Fermi level are averaged over about 0.1 eV.", "A label such as Tm1 counts that element's sites, in the structure's order.", "Tm is calculated as trivalent, with its 4f electrons held in the core, so their moment and levels are left out. Its PAW file is pslibrary's, regenerated with an added f projector that was set by agreement with VASP.", "Holding 4f in the core leaves false steps in formation energy from one lanthanide to the next. The energy above the hull mostly cancels these steps. r²SCAN puts grey tin, the reference for Sn, about 0.1 eV per atom too far below white tin, the metal (against the real difference in Mehl et al., arXiv:2010.07168). So a metal's formation energy can be about 0.1 eV too high for each Sn atom, as our fit to measured intermetallics also finds, with a wide scatter. That changes its energy above the hull only where elemental Sn is a competing phase. A frozen 4f shell overstates the lanthanides' contraction.", "Its values with spin–orbit coupling are our DFT code's without it, plus the changes that VASP finds in r²SCAN, since our DFT code can't add it with our PAW files that hold 4f electrons in the core."], "values": {"formation_energy_eV_per_atom": -0.94, "energy_above_hull_meV_per_atom": 36, "band_gap_eV": 0.0, "states_at_fermi_level_per_eV_per_atom": 0.27, "unenhanced_sommerfeld_coefficient_mJ_per_K2_per_mol_of_atoms": 0.64, "density_g_per_cm3": 12.68, "volume_Å3_per_atom": 22.28, "magnetic_order_without_4f_moments": "none", "formation_energy_with_spin_orbit_eV_per_atom": -0.943, "band_gap_with_spin_orbit_eV": 0.0, "states_at_fermi_level_with_spin_orbit_per_eV_per_atom": 0.28, "dimensions_of_bonding": 3, "is_polar": false, "nearest_neighbours_Å": {"Au–Au": 2.82, "Tm–Au": 2.87, "Au–Sn": 3.06}, "neighbours": {"Tm1": "6 Au (2 at 2.87 and 4 at 3.03 Å), 3 Tm (1 at 3.45 and 2 at 3.70 Å) and 4 Sn at 3.46 Å", "Tm2": "6 Au (2 at 2.92 and 4 at 2.95 Å), 4 Sn at 3.39 Å and 2 Tm at 3.70 Å", "Au": "2 Au at 2.82 and 3.27 Å, 6 Tm at 2.87 to 3.03 Å and 2 Sn at 3.06 Å", "Sn": "4 Au at 3.06 Å and 8 Tm (4 at 3.39 and 4 at 3.46 Å)"}, "shortest_distances_of_other_pairs_Å": {"Sn–Sn": 3.68}, "lowest_mixture_of_other_formulas": [{"formula": "TmAuSn", "space_group": "F-43m", "share_of_atoms": 0.6, "formation_energy_eV_per_atom": -0.957, "structure_is_from": "the Materials Project"}, {"formula": "TmAu", "space_group": "Cmcm", "share_of_atoms": 0.4, "formation_energy_eV_per_atom": -1.006, "structure_is_from": "the Materials Project"}], "energy_above_that_mixture_meV_per_atom": 36}, "structure": {"cell": {"a": 7.775, "c": 7.37}, "sites": [["Tm", "4f", 0.1567, 0.1567, 0], ["Tm", "4g", 0.3172, 0.6828, 0], ["Au", "8j", 0.3716, 0.3716, 0.2222], ["Sn", "4d", 0, 0.5, 0.25]], "relaxed_in": "r²SCAN", "before_relaxation": {"source": "a calculated one from the Materials Project", "space_group": "P4_2/mnm", "cell": {"a": 7.849, "c": 7.475}, "sites": [["Tm", "4f", 0.1614, 0.1614, 0], ["Tm", "4g", 0.322, 0.678, 0], ["Au", "8j", 0.3719, 0.3719, 0.2326], ["Sn", "4d", 0, 0.5, 0.25]]}}, "notes_on_the_results": {"notes": ["The formation energy is relative to hcp Tm (taken without spin, though weak 5d moments would lower that metal by about 25 meV per atom in r²SCAN with 4f frozen), fcc Au and grey Sn.", "Learned potentials relaxed some other structures of this formula and put them higher, and DFT didn't calculate them. The nearest is in space group P4/mbm, and is estimated to lie about 70 meV per atom higher.", "The relaxed crystal is itself among the listed phases, one from the Materials Project, and the Materials Project or the COD lists a sample in its space group.", "No lower state came from starting with parallel spins.", "Its electrons could fill whole bands, but these overlap the next by at least 1.14 eV."]}, "run_times": {"relaxation_and_ground_state": ["The learned potential PET-OMat, first guess at the structure, which DFT may not use (20 atoms): 13 s on 4 vCPUs (Intel Xeon).", "Our DFT code, r²SCAN single point, 2 runs (20 atoms): 23 s (3×3×3 k-mesh, spin-polarised) and 34 s (5×5×5 k-mesh, light settings) on 4 vCPUs (Intel Xeon).", "Our DFT code, r²SCAN single point, 3 runs (20 atoms): from 14 s (5×5×5 k-mesh, spin-polarised, light settings) to 26 s (200 k-points) on 16 vCPUs (AMD EPYC), summing to 54 s.", "Our DFT code, r²SCAN relaxation (20 atoms, 5×5×5 k-mesh, 6 steps): 42 s on 16 vCPUs (AMD EPYC).", "Our DFT code, r²SCAN single point with band energies (20 atoms, 96 k-points, bands at 58 k-points): 23 s on 16 vCPUs (AMD EPYC)."]}}